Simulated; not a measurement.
{"formula": "SrRu2Sb2", "space_group": "I4/mmm", "property": "orbital make-up of the electronic states", "method": {"name": "r²SCAN, with Löwdin's projections of the states", "program": "our DFT code", "known_error": "In our tests on 61 crystals, our DFT code and VASP agreed within 0.05 eV on a centre and 1 point on a share nine times in ten, but another choice of orbitals often changes a share by 10 to 60% of itself, and typically moves a centre by 0.1 eV, or by 0.3 for an early metal's d and 0.7 for a metal's p."}, "notes": ["Our DFT code projects the states on free atoms' orbitals, made orthogonal by Löwdin's method, and our own script averages over energy, so counts and shares are approximate.", "A shell's centre is the mean energy of the middle 80% of its filled states, over all its element's atoms, and its marks are the means around their 10% and 90% points. Its count includes its share of the bonds, so a formally empty shell has one too.", "Energies are from the Fermi level, and states are counted down to −12 eV, or −17 for Sb 5s and Sb 5p. A shell may have gaps between its marks, so its centre is a mean and needn't be a level. Weight in a distant band can pull a mark far out, and the centre too.", "Densities of states are of both spins, and are converged to about 5%, except beside narrow peaks and in dips. Those at the Fermi level are averaged over about 0.1 eV, so beside a steep edge they take in its tail.", "The rest of the states lies in shells that aren't named, such as most elements' outer s, or in no orbital, as between the atoms. Most metals' empty p shells aren't projected on, so their neighbours' counts and shares take in part of that weight.", "The empty d shell of Sr is projected on for the shares, and not for the counts.", "The d shell of Sr is wide enough to take in part of the neighbours' states, so its weight at the Fermi level can be too high.", "These states are calculated without spin–orbit coupling, which would split Sb 5p."], "values": {"filled_shells": {"Ru 4d": {"electrons_per_atom": 7.7, "centre_eV": -2.22, "lower_mark_eV": -4.5, "upper_mark_eV": -0.8}, "Sb 5s": {"electrons_per_atom": 1.6, "centre_eV": -10.3, "lower_mark_eV": -11.2, "upper_mark_eV": -6.1}, "Sb 5p": {"electrons_per_atom": 3.5, "centre_eV": -3.95, "lower_mark_eV": -5.4, "upper_mark_eV": -1.9}}, "states_at_the_fermi_level_per_eV_per_atom": 0.31, "mean_states_per_eV_per_atom_in_ranges_from_the_fermi_level": {"−1.5 to 0 eV": 0.89, "−0.3 to 0 eV": 0.31, "0 to 0.3 eV": 0.33, "0 to 1.5 eV": 0.63}, "shares_at_the_fermi_level_percent": {"Ru 4d": 54, "Sb 5p": 19, "Sr 4d": 12, "Sb 5s": 4, "the rest": 11}, "states_at_the_fermi_level_per_eV_per_atom_of_its_element": {"Sr 4d": 0.18, "Ru 4d": 0.42, "Sb 5s": 0.03, "Sb 5p": 0.15}}, "structure": {"cell": {"a": 4.463, "c": 11.39}, "sites": [["Sr", "2a", 0, 0, 0], ["Ru", "4d", 0, 0.5, 0.25], ["Sb", "4e", 0, 0, 0.3631]], "relaxed_in": "r²SCAN", "starting_structure": "a calculated one from the Materials Project"}, "ground_state": {"method": "r²SCAN", "program": "our DFT code", "energy_above_hull_meV_per_atom": 48, "magnetic_order": "none"}, "notes_on_the_results": {"notes": ["Within 1.5 eV of the Fermi level the density of states, per eV and atom and averaged over about 0.1 eV, is highest (1.72) at −1.40 eV. It stays above half of that from −1.73 to −0.88 eV, which reaches beyond those 1.5 eV. Within 1.5 eV of the Fermi level it is lowest (0.31) at the Fermi level."]}, "run_times": {"this_property": ["Our DFT code, r²SCAN single point with density of states, 2 runs (5 atoms, 9×9×9 k-mesh, 16×16×16 k-mesh for the density of states): 41 to 44 s each on 4 vCPUs (AMD EPYC).", "Of these, the runs added for the analysis of the shells (methods run: r²SCAN) used 2.9 vCPU-minutes.", "Of these, the runs added for the analysis of the Fermi level (methods run: r²SCAN) used 2.7 vCPU-minutes.", "A calculation may also rest on runs that weren't added for it."]}}